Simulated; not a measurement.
{"formula": "AuCrGeS3", "space_group": "Cmcm", "property": "orbital make-up of the electronic states", "method": {"name": "r²SCAN, with Löwdin's projections of the states", "program": "our DFT code", "known_error": "In our tests on 61 crystals, our DFT code and VASP agreed within 0.05 eV on a centre and 1 point on a share nine times in ten, but another choice of orbitals often changes a share by 10 to 60% of itself, and typically moves a centre by 0.1 eV, or by 0.3 for an early metal's d and 0.7 for a metal's p."}, "notes": ["Our DFT code projects the states on free atoms' orbitals, made orthogonal by Löwdin's method, and our own script averages over energy, so counts and shares are approximate.", "A shell's centre is the mean energy of the middle 80% of its filled states, over all its element's atoms, and its marks are the means around their 10% and 90% points. Its count includes its share of the bonds, so a formally empty shell has one too.", "Energies are from the valence-band top, and states are counted down to −12 eV, or −17 for Cr 3d, Ge 4s, Ge 4p and S 3p. A shell may have gaps between its marks, so its centre is a mean and needn't be a level. Weight in a distant band can pull a mark far out, and the centre too.", "The shares of the highest filled and the lowest empty state are means over any states that are degenerate with them. Those within 0.3 eV can differ, since a flatter band nearby can outweigh that state.", "The rest of the states lies in shells that aren't named, such as most elements' outer s, or in no orbital, as between the atoms. Most metals' empty p shells aren't projected on, so their neighbours' counts and shares take in part of that weight.", "These states are calculated without spin–orbit coupling, which would split Au 5d.", "The remaining notes are on the crystal's structure and ground state.", "r²SCAN can choose the wrong magnetic order, or give one to a crystal that really has none."], "caution": "The crystal's structure or ground state is in some doubt; see the notes after the results.", "values": {"filled_shells": {"Au 5d": {"electrons_per_atom": 9.5, "centre_eV": -4.05, "lower_mark_eV": -5.7, "upper_mark_eV": -2.0}, "Cr 3d": {"electrons_per_atom": 4.7, "centre_eV": -2.59, "lower_mark_eV": -5.7, "upper_mark_eV": -1.2}, "Ge 4s": {"electrons_per_atom": 1.8, "centre_eV": -7.09, "lower_mark_eV": -11.6, "upper_mark_eV": -0.7}, "Ge 4p": {"electrons_per_atom": 2.0, "centre_eV": null, "lower_mark_eV": null, "upper_mark_eV": -1.5}, "S 3p": {"electrons_per_atom": 4.6, "centre_eV": -3.56, "lower_mark_eV": -6.4, "upper_mark_eV": -1.2}}, "shares_within_0.3_eV_of_the_valence_band_top_percent": {"S 3p": 46, "Au 5d": 17, "Ge 4s": 13, "Cr 3d": 12, "Ge 4p": 8, "the rest": 5}, "shares_within_0.3_eV_of_the_conduction_band_bottom_percent": {"Cr 3d": 63, "S 3p": 14, "Ge 4p": 6, "Au 5d": 2, "the rest": 13}, "shares_of_the_highest_filled_state_percent": {"S 3p": 41, "Au 5d": 21, "Ge 4s": 13, "Ge 4p": 10, "Cr 3d": 9, "the rest": 7}, "shares_of_the_lowest_empty_state_percent": {"Cr 3d": 67, "S 3p": 9, "Ge 4p": 8, "Au 5d": 3, "the rest": 13}}, "structure": {"cell": {"a": 3.553, "b": 13.511, "c": 9.584}, "sites": [["Au", "4c", 0, 0.3308, 0.25], ["Cr", "4a", 0, 0, 0], ["Ge", "4c", 0, 0.6734, 0.25], ["S", "4c", 0, 0.0469, 0.25], ["S", "8f", 0, 0.3793, 0.0161]], "relaxed_in": "r²SCAN", "starting_structure": "a calculated one from the Open Quantum Materials Database"}, "ground_state": {"method": "r²SCAN", "program": "our DFT code", "energy_above_hull_meV_per_atom": 96, "magnetic_order": "antiferromagnetic"}, "notes_on_the_results": {"notes": ["Part of Ge 4p lies far down, among the s bands, which pull its lower mark down to −12.7 eV, and can pull its centre too, which comes out at −4.92 eV, so neither is given as a value.", "The remaining notes are on the crystal's structure and ground state.", "In rougher runs, whose k-points may differ, another magnetic order lies only 1.7 meV per Cr above the one that is given, and has a gap in r²SCAN that is about 0.5 eV wider.", "Calculated moments can open a gap as narrow as this crystal's in one that is really a metal, as r²SCAN's do in TaSe₂, though a real gap may also be wider."]}, "run_times": {"this_property": ["Our DFT code, r²SCAN single point with density of states (24 atoms, 72 k-points, 384-point k-mesh for the density of states, spin-polarised): 2.2 min on 16 vCPUs (AMD EPYC)."]}}